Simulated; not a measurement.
{"formula": "Rb2Al2O(BO3)2", "space_group": "P2_1/c", "property": "relaxed structure and formation energy", "method": {"name": "r²SCAN", "program": "dft", "known_error": "On oxides and halides in our tests, it missed measured formation enthalpies by 0.07 eV per atom and volumes by 1% on average. Its competing phases and elements may have used any of our builds. Put on one zero, their energies agreed within 0.13 meV per atom in nine of ten, but about one magnetic run in fifty ended in another state."}, "notes": ["A learned potential took the relaxation's first steps, and DFT finished it. No distortion of lower symmetry was looked for, except any that an order of spins or orbitals brings, so the crystal may be unstable against one.", "The hull is built from a list of measured and predicted phases of these elements, in the same method. Most of those were relaxed by a learned potential and then loosely by DFT, which in a few left the potential's cell as it was.", "A label such as Rb1 counts that element's sites, in the structure's order.", "The formation energy is relative to bcc Rb, fcc Al, α-rhombohedral B and O₂ molecules.", "The gap in r²SCAN is typically 20 to 30% too narrow, by our tests."], "structure": {"cell": {"a": 8.862, "b": 7.586, "c": 11.869, "beta": 103.67}, "sites": [["Rb", "4e", 0.0329, 0.1407, 0.1255], ["Rb", "4e", 0.454, 0.6322, 0.8529], ["Al", "4e", 0.1858, 0.5819, 0.1347], ["Al", "4e", 0.3427, 0.1242, 0.8787], ["B", "4e", 0.1564, 0.0869, 0.4104], ["B", "4e", 0.3163, 0.615, 0.5625], ["O", "4e", 0.0066, 0.0366, 0.3615], ["O", "4e", 0.1999, 0.6912, 0.6051], ["O", "4e", 0.2323, 0.038, 0.5201], ["O", "4e", 0.2359, 0.1804, 0.3436], ["O", "4e", 0.2799, 0.0339, 0.9966], ["O", "4e", 0.3105, 0.521, 0.2636], ["O", "4e", 0.4613, 0.689, 0.5862]], "relaxed_in": "r²SCAN", "before_relaxation": {"source": "a measured one from the Crystallography Open Database", "space_group": "P2_1/c", "cell": {"a": 8.901, "b": 7.539, "c": 11.905, "beta": 103.97}, "sites": [["Rb", "4e", 0.0337, 0.14, 0.1265], ["Rb", "4e", 0.4563, 0.6334, 0.8544], ["Al", "4e", 0.1852, 0.5834, 0.1341], ["Al", "4e", 0.3425, 0.1243, 0.8779], ["B", "4e", 0.1552, 0.0873, 0.4114], ["B", "4e", 0.3191, 0.6147, 0.5634], ["O", "4e", 0.0064, 0.0407, 0.362], ["O", "4e", 0.2027, 0.6892, 0.6047], ["O", "4e", 0.2294, 0.0381, 0.5205], ["O", "4e", 0.2373, 0.179, 0.3455], ["O", "4e", 0.2828, 0.0324, 0.9962], ["O", "4e", 0.3084, 0.5199, 0.263], ["O", "4e", 0.4631, 0.6894, 0.5892]]}}, "values": {"formation_energy_eV_per_atom": -2.807, "energy_above_hull_meV_per_atom": 0, "cohesive_energy_eV_per_atom": 5.96, "band_gap_eV": 4.92, "gap_is_direct": false, "least_direct_gap_eV": 4.95, "density_g_per_cm3": 3.07, "volume_Å3_per_atom": 14.91, "magnetic_order": "none", "dimensions_of_bonding": 3, "is_polar": false, "nearest_neighbours_Å": {"B–O": 1.37, "Al–O": 1.73, "Rb–O": 2.8}, "neighbours": {"Rb1": "8 O at 2.80 to 3.42 Å [1 more O at 3.70 Å]", "Rb2": "10 O at 2.92 to 3.63 Å and 2 Al at 3.55 and 3.63 Å [2 more O at 3.98 to 4.00 Å]", "Al1 and Al2": "4 O at 1.73 to 1.77 Å [AlO₄ tetrahedron, angles 105 to 114°]", "B1 and B2": "3 O at 1.37 to 1.38 Å", "O1 and O4": "1 B at 1.37 Å, 1 Al at 1.75 Å (B–O–Al 128 to 142°) and 2 Rb at 2.80 to 3.04 Å", "O2 and O7": "1 B at 1.37 to 1.38 Å, 1 Al at 1.76 to 1.77 Å (B–O–Al 125 to 140°) and 3 Rb at 2.96 to 3.48 Å", "O3": "1 B at 1.37 Å, 1 Al at 1.76 Å (B–O–Al 136°) and 3 Rb (1 at 2.92, 1 at 3.36 and 1 at 3.42 Å)", "O5": "1 B at 1.37 Å, 1 Al at 1.76 Å (B–O–Al 134°) and 3 Rb (1 at 3.06, 1 at 3.10 and 1 at 3.63 Å)", "O6": "2 Al at 1.73 Å (146° apart) and 2 Rb at 3.00 Å"}, "shortest_distances_of_other_pairs_Å": {"Al–Al": 3.3, "Rb–B": 3.32, "Rb–Rb": 3.6}, "lowest_mixture_of_other_formulas": [{"formula": "RbBO2", "space_group": "R-3c", "share_of_atoms": 0.503, "formation_energy_eV_per_atom": -2.44, "structure_is_from": "the Materials Project"}, {"formula": "RbAl11O17", "space_group": "P6_3/mmc", "share_of_atoms": 0.406, "formation_energy_eV_per_atom": -3.249, "structure_is_from": "the Materials Project"}, {"formula": "Rb2B4O7", "space_group": "P-1", "share_of_atoms": 0.091, "formation_energy_eV_per_atom": -2.558, "structure_is_from": "the Materials Project"}], "energy_above_that_mixture_meV_per_atom": -28}, "measured": ["Measured at an unlisted temperature: a = 8.901 Å, b = 7.539 Å, c = 11.905 Å and β = 103.97° (Kissick and Keszler, Acta Crystallographica E, 2002; COD 2201637). The relaxed volume is the same. In the measured cell, the relaxed fractional coordinates put every atom within 0.04 Å of its measured place.", "Measured: volume 14.91 Å³/atom (293 K, diffraction)."], "notes_on_the_results": {"notes": ["Through its 4 O, each Al shares corners with 1 Al (Al–O–Al 146°) and 3 B. Through its 3 O, each B shares corners with 3 Al. That count leaves out Rb.", "Another structure of this formula, one from OQMD in space group P321, lies 5 meV per atom below the crystal, which counts as a tie, and has nearly the same volume.", "The relaxed crystal is itself among the listed phases, one from the Materials Project, and the Materials Project or the COD lists a sample in its space group.", "No moments survive from a start with parallel spins.", "The band gap is indirect, from the zone-boundary point k = (0.5, 0, 0) to Γ. The least direct gap lies at Γ. Here k is in the reciprocal axes of the conventional cell."]}, "run_times": {"relaxation_and_ground_state": ["The learned potential PET-MAD, first guess at the structure, which DFT may not use (52 atoms): 28 s on 4 vCPUs (Intel Xeon).", "r²SCAN single point, 2 runs (52 atoms): 13 s (12 k-points, spin-polarised) and 26 s (60 k-points) on 16 vCPUs (AMD EPYC).", "r²SCAN relaxation (52 atoms, 12 k-points, 6 steps): 21 s on 16 vCPUs (AMD EPYC).", "r²SCAN single point with band energies, 2 runs (52 atoms, 12 k-points): 16 s (bands at 10 k-points) and 46 s (bands at 60 k-points) on 16 vCPUs (AMD EPYC).", "Together these used 34 vCPU-minutes."]}}